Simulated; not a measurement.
{"step": "CH3CH2C* → CH3CHC* + H*", "face": "Ir(111)", "about": "Part of a network of reactions for the thermal atomic layer deposition of Ir on itself. The slab was cut from the crystal at rev-vdW-DF2's lattice (a = 3.859 Å), and is 11.1 Å thick, with its lowest 67% of atoms held. In rev-vdW-DF2's tests of this slab with Cl, CO and an adatom, a finer k-mesh than the energies' moved an energy of adsorption by up to 0.02 eV (1.0%), a wider cell (where the site was the same) by 0.05 eV (2.3%), and more held layers by 0.06 eV (2.9%), where the percentages are of those energies' mean size.", "method": "Plane-wave PAW DFT in our DFT code. rev-vdW-DF2 made the structures and vibrations, from starts that learned potentials proposed, and r²SCAN+rVV10, optB88-vdW and RPBE are single points on those structures. optB88-vdW is close kin to rev-vdW-DF2, so their agreement shows little, and RPBE has no dispersion, so it binds large fragments too weakly. A star marks what is adsorbed. Each fragment is alone in its cell on a clean face, where a film that grows is crowded and rough. Energies are electronic, with no zero-point energy unless they say so. The slab is Ir96, with its lowest 64 atoms held, in a cell of 1.03 nm² by 30 Å, with a dipole correction. Its k-mesh is 2×2 shifted for structures and 3×3 shifted for energies, which are extrapolated from a Gaussian smearing of 0.2 eV. Each energy had a search for lower electronic states. rev-vdW-DF2's also tested for a magnet, and the other methods have spin only where it found one. Wavenumbers are with the slab held still, so by the reduced mass the stretch of a bond to one of its atoms is too low, by up to about half where that atom is much the lighter. Reactants and products are each at their lowest found, and apart, from runs that aren't among those timed here. Atoms count as bonded within 1.22 times the sum of their covalent radii plus 0.1 Å, and hollows of different stacking aren't told apart.", "search": "The learned potential PET-MAD began 18 scans and 40 guesses with the bonds half made, and refined the lowest, which it also tried at 24 other places. Another learned potential climbed from 32 copies of the lowest tops. DFT tried 2 of the lowest paths, and a lower one may exist. Moves between sites and conformers are taken to be faster than the step. One calculator jumped between all these structures, which is the likely cause of any warning on its trajectory's energy.", "known_errors": ["Against 15 barriers of small molecules on Ru, Rh, Ir and NiAl, derived from measurements (three are those of functionals that match molecular beams, one of them RPBE), the mean absolute error was 0.41 eV (46% of the mean size) in rev-vdW-DF2, 0.50 (55%) in r²SCAN+rVV10, 0.35 (39%) in optB88-vdW and 0.16 (18%) in RPBE. On average rev-vdW-DF2 put the 7 from the gas 0.56 eV (77%) too low, the 5 splittings on the surface 0.29 eV (31%) too low and the 3 recombinations 0.28 eV (22%) too high. In rev-vdW-DF2, 29 differences between them of over 0.2 eV (0.87 on average) were 58% off, and 86% had the right sign. So rev-vdW-DF2 missed our pass mark (0.2 eV and 25%, with differences under 50% off and 85% right in sign). RPBE met it. Trends between faces are barely tested. No measured case had a halogen, a precursor or a large ligand, or was on Mo or a silicide.", "A random 162 steps were searched again on PET-MAD alone, about three times as hard and from another seed. In rev-vdW-DF2 its top was over 0.1 eV lower (about 14% of a typical barrier) in 24, and that much higher in 11. Only 10 of the lower ones were converged saddles that lead to the products, and those were at most 0.5 eV lower.", "As a test of the program alone, VASP made r²SCAN+rVV10 single points on the same structures for 1099 steps of smaller fragments without spin. Its barriers differed from our DFT code's by a mean 0.004 eV (0.6% of their mean size), and by at most 0.03."], "outcome": "The top is a saddle that was converged on DFT's forces, with a negative curvature along its mode. DFT relaxations from its two sides gave the structures before and after it. Those could stop at 0.05 eV/Å, so either may be a shelf and no true minimum.", "top_above_the_reactants_eV": {"rev-vdW-DF2": 0.79, "r²SCAN+rVV10": 0.72, "optB88-vdW": 0.89, "RPBE": 0.96, "range": "0.24 eV, 29% of their mean size (0.17 eV without RPBE)"}, "reaction_energy_eV": {"rev-vdW-DF2": 0.07, "r²SCAN+rVV10": -0.05, "optB88-vdW": 0.14, "RPBE": 0.26, "range": "0.31 eV, 238% of their mean size (0.19 eV without RPBE)", "signs": "differ"}, "rates": {"about": "By transition-state theory, at kT/h over the highest in free energy of the top and the two sides, with no tunnelling, diffusion or count of equivalent paths. Where two fragments meet, a constant is per site, and is to be multiplied by both coverages. The adsorbate's atoms vibrate harmonically on a rigid slab, with imaginary modes and those under 50 cm⁻¹ raised to that, which understates the entropy of what is loosely bound.", "°C": [200, 300, 400], "forward": {"rev-vdW-DF2_zero_point_change_to_the_top_eV": -0.14, "rev-vdW-DF2_prefactor_over_the_top_at_300_°C_per_s": "3.3e+12", "log10_rate_constant_per_s": {"rev-vdW-DF2": [5.6, 6.9, 7.8], "r²SCAN+rVV10": [6.4, 7.5, 8.3], "optB88-vdW": [4.5, 6.0, 7.0], "RPBE": [3.7, 5.3, 6.4], "range": [2.7, 2.2, 1.9], "range_without_RPBE": [1.9, 1.5, 1.3]}}, "backward": {"rev-vdW-DF2_zero_point_change_to_the_top_eV": -0.02, "rev-vdW-DF2_prefactor_over_the_top_at_300_°C_per_s": "7.5e+12", "log10_rate_constant_per_s": {"rev-vdW-DF2": [5.4, 6.7, 7.7], "r²SCAN+rVV10": [4.9, 6.4, 7.3], "optB88-vdW": [5.1, 6.5, 7.4], "RPBE": [5.5, 6.8, 7.8], "range": [0.6, 0.4, 0.5], "range_without_RPBE": [0.5, 0.3, 0.4]}}}, "in_rev-vdW-DF2": {"apart": {"CH3CH2C*": "C to 3 Ir", "CH3CHC*": "C to 3 Ir; C to 1 Ir", "H*": "H to 1 Ir"}, "along_the_path": {"before": {"eV_against_the_top_on_the_structures_mesh": -0.77, "parting_C2–H4_Å": 1.1, "bonded": "C to 3 Ir"}, "top": {"eV_against_the_top_on_the_structures_mesh": 0.0, "parting_C2–H4_Å": 1.56, "bonded": "C to 3 Ir; C to 1 Ir; H to 1 Ir"}, "after": {"eV_against_the_top_on_the_structures_mesh": -0.47, "parting_C2–H4_Å": 2.66, "bonded": "C to 3 Ir; C to 1 Ir; H to 3 Ir"}}, "at_the_top": {"bonds_to_the_slab_Å": {"C1–Ir(s)": [1.99, 1.99, 2.12], "C2–Ir(s)": [2.36], "H4–Ir(s)": [1.66]}, "own_bonds_Å": {"C1–C2": 1.44, "C2–H3": 1.1, "C2–C5": 1.51, "C5–H6": 1.1, "C5–H7": 1.1, "C5–H8": 1.1}, "bader_charge_e": -0.19, "bader_charges_e": {"C1": -0.38, "C2": -0.02, "H3": 0.07, "H4": 0.01, "C5": 0.04, "H6": 0.02, "H7": 0.03, "H8": 0.04}, "work_function_eV": {"clean": 5.75, "with_it": 4.86}, "d_band_centre_of_the_bonded_atoms_when_clean_eV": -2.13, "largest_move_of_a_slab_atom_Å": 0.19, "wavenumbers_cm-1": "682i 112 124 181 280 291 418 455 522 610 912 978 1046 1072 1199 1318 1351 1418 1422 1918 2929 2993 3005 3025", "structure_Å": "C1 0.00 0.00 1.29; C2 0.83 -0.47 2.37; H3 1.43 0.31 2.85; H4 2.10 -1.09 1.72; C5 0.39 -1.60 3.27; H6 1.24 -2.06 3.79; H7 -0.30 -1.19 4.03; H8 -0.15 -2.37 2.70; Ir(s) -1.31 -0.87 0.08; Ir(s) 0.11 1.58 0.08; Ir(s) 1.55 -0.89 0.17"}}, "run_times": ["a search for a fragment's poses with the learned potential PET-MAD (104 atoms): 253 s on 16 vCPUs (AMD EPYC).", "a search for a step's saddles with the learned potential PET-MAD (104 atoms): 1,112 s on 16 vCPUs (AMD EPYC).", "rev-vdW-DF2 search for a saddle and its ends in our DFT code, with the learned potential PET-MAD choosing the steps (104 atoms): 1,090 s on 16 vCPUs (AMD EPYC).", "rev-vdW-DF2 relaxation of a slab in our DFT code (96 atoms): 58 s on 16 vCPUs (AMD EPYC).", "rev-vdW-DF2 single point on a slab in our DFT code, with a search for lower electronic states, 3 runs (96 to 104 atoms): 37 to 456 s each on 16 vCPUs (AMD EPYC).", "r²SCAN+rVV10 single point on a slab in our DFT code, with a search for lower electronic states, 2 runs (96 to 104 atoms): 239 to 276 s each on 16 vCPUs (AMD EPYC).", "optB88-vdW single point on a slab in our DFT code, with a search for lower electronic states, 2 runs (96 to 104 atoms): 70 to 82 s each on 16 vCPUs (AMD EPYC).", "RPBE single point on a slab in our DFT code, with a search for lower electronic states, 2 runs (96 to 104 atoms): 52 to 66 s each on 16 vCPUs (AMD EPYC).", "searches for saddles and their ends with a learned potential, and not DFT (104 atoms): 21 s on one shared H100.", "rev-vdW-DF2 force constants of an adsorbate by finite differences in our DFT code, 2 runs (104 atoms): 558 to 570 s each on 16 vCPUs (AMD EPYC)."]}